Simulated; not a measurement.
{"formula": "LiAsSe2", "space_group": "Cc", "property": "Seebeck coefficient against doping and temperature", "of": {"carriers": "electrons"}, "method": {"name": "Boltzmann equation at a constant relaxation time, on HSE06's bands with spin–orbit coupling, as our own script fitted them to its levels and r²SCAN's", "program": "The DFT code and BoltzTraP2 26.3.1", "known_error": "In our tests on 16 doped crystals with gaps under 1 eV in r²SCAN, it missed 66 measured coefficients by 20 μV/K in the median, and nine in ten by under 70."}, "notes": ["BoltzTraP2 interpolated the bands from 576 k-points that symmetry leaves distinct, and misses further points near the edges by about 2 meV.", "Each mass is that of one parabolic band with as many electrons and the same conductivity or Seebeck coefficient.", "While one sign of carrier conducts, the coefficient depends on how the relaxation time changes with energy, and not on its length. The second set of values has scattering in proportion to the density of states, which in doped crystals missed measurements by more, nearly always falling short, and sometimes had the wrong sign.", "The highest power factor is sought among the dopings of 10¹⁷ to 10²¹ per cm³ that give the coefficient the carriers' own sign, and leave the Fermi level within 0.5 eV of the gap.", "Doping only moves the Fermi level in the static crystal's bands, which is crude at 10²¹ per cm³. Phonon drag and polarons are left out, and whether the crystal can be so doped or so heated isn't calculated."], "caution": "Some of these results are doubtful; see the notes after them.", "structure": {"cell": {"a": 12.48, "b": 5.612, "c": 5.637, "beta": 112.72}, "sites": [["Li", "4a", 0, 0.2323, 0], ["As", "4a", 0.2155, 0.283, 0.6711], ["Se", "4a", 0.0136, 0.2634, 0.5193], ["Se", "4a", 0.2574, 0.2869, 0.2768]], "relaxed_in": "r²SCAN", "starting_structure": "a measured one from the Crystallography Open Database"}, "values": {"net_doping_per_cm3": [1e+18, 1e+19, 1e+20, 1e+21], "seebeck_coefficient_microvolt_per_K": {"300 K": [-501, -306, -129, -29], "600 K": [-583, -386, -193, -58], "900 K": [-624, -432, -237, -86]}, "seebeck_coefficient_with_scattering_by_density_of_states_microvolt_per_K": {"300 K": [-429, -242, -104, 21], "600 K": [-544, -348, -168, 3], "900 K": [-590, -395, -203, -21]}, "seebeck_coefficient_by_axis_microvolt_per_K": {"best conducting": {"300 K": [-502, -307, -130, -22], "600 K": [-584, -386, -193, -46], "900 K": [-623, -429, -233, -69]}, "second": {"300 K": [-504, -309, -131, -63], "600 K": [-588, -390, -198, -113], "900 K": [-642, -455, -265, -152]}, "third": {"300 K": [-463, -267, -86, -99], "600 K": [-539, -342, -154, -138], "900 K": [-578, -415, -232, -155]}}, "conductivity_over_relaxation_time_1e18_per_ohm_m_s": {"300 K": [0.085, 0.85, 8.2, 69], "600 K": [0.081, 0.8, 7.9, 67], "900 K": [0.078, 0.77, 7.6, 65]}, "conductivity_over_relaxation_time_by_axis_1e18_per_ohm_m_s": {"best conducting": {"300 K": [0.22, 2.2, 21, 180], "600 K": [0.21, 2.1, 20, 170], "900 K": [0.2, 2.0, 19, 150]}, "second": {"300 K": [0.029, 0.29, 2.8, 28], "600 K": [0.028, 0.28, 2.7, 32], "900 K": [0.029, 0.28, 2.8, 35]}, "third": {"300 K": [0.009, 0.087, 0.64, 3.6], "600 K": [0.006, 0.059, 0.5, 4.5], "900 K": [0.0051, 0.049, 0.45, 5.0]}}, "undoped_seebeck_coefficient_microvolt_per_K": {"600 K": -468, "900 K": -388}, "undoped_seebeck_coefficient_with_scattering_by_density_of_states_microvolt_per_K": {"600 K": -797, "900 K": -628}, "undoped_seebeck_coefficient_by_axis_microvolt_per_K": {"best conducting": {"600 K": -648, "900 K": -490}, "second": {"600 K": -30, "900 K": -134}, "third": {"600 K": 611, "900 K": 393}}, "undoped_conductivity_over_relaxation_time_1e18_per_ohm_m_s": {"600 K": 9.9e-05, "900 K": 0.0095}, "undoped_conductivity_over_relaxation_time_by_axis_1e18_per_ohm_m_s": {"best conducting": {"600 K": 0.00023, "900 K": 0.023}, "second": {"600 K": 4.6e-05, "900 K": 0.0044}, "third": {"600 K": 2e-05, "900 K": 0.0015}}, "undoped_carriers_of_each_sign_per_cm3": {"600 K": 880000000000000.0, "900 K": 9.3e+16}, "fermi_level_above_the_conduction_band_bottom_eV": {"300 K": [-0.08, -0.02, 0.07, 0.38], "600 K": [-0.22, -0.1, 0.04, 0.35], "900 K": [-0.38, -0.2, 0.0, 0.33]}, "conductivity_mass_in_electron_masses": {"300 K": [0.33, 0.33, 0.34, 0.41], "600 K": [0.35, 0.35, 0.36, 0.42], "900 K": [0.37, 0.37, 0.37, 0.44]}, "seebeck_mass_in_electron_masses": {"300 K": [1.1, 1.1, 1.1, 0.97], "600 K": [1.0, 1.0, 0.97, 0.99], "900 K": [0.96, 0.96, 0.94, 1.0]}, "highest_power_factor_over_relaxation_time_1e10_W_per_m_K2_s": {"300 K": 14, "600 K": 30, "900 K": 50}, "doping_at_that_power_factor_per_cm3": {"300 K": 8e+19, "600 K": 2e+20, "900 K": 3e+20}, "seebeck_coefficient_at_that_power_factor_microvolt_per_K": {"300 K": -146, "600 K": -160, "900 K": -150}, "gap_of_these_bands_eV": 1.21}, "ground_state": {"method": "r²SCAN", "program": "dft", "energy_above_hull_meV_per_atom": 0, "magnetic_order": "none"}, "notes_on_the_results": {"notes": ["The bands are r²SCAN's, corrected by a fit to HSE06's own levels at 41 k-points. Near the edges the fit misses a point that is left out of it by about 4 meV, on average.", "The bands have a gap of 1.21 eV, against a gap of 0.90 eV in r²SCAN with spin–orbit coupling.", "Within 0.3 eV of their bottom, the conduction bands have minima at a point near k = (0, 0.53, 0) (2 valleys, in one spin–orbit branch) and at a point near k = (0, 0.53, 0) (2 valleys, in one spin–orbit branch, 0.02 eV higher). Here k is in the reciprocal axes of the conventional cell. Valleys with a barrier of under 15 meV between them count as one. Where the coupling parts the spins, a valley that is named for a point may lie beside it.", "The undoped values hang on the gap, and the coefficient above all on the assumption that electrons and holes have the same relaxation time. At 600 and 900 K they hold only for a perfect crystal, since a real one's defects can outnumber so few carriers. At 600 K the coefficient can be tens of μV/K off, since the sums count no state over 18 kT from the Fermi level. At 300 K the gap is too wide for the sums to give them.", "The values without an axis are for grains of all orientations side by side. In so low a symmetry the axes are the conductivity's principal ones, which are found anew at each doping and temperature. It can conduct under 5% as well along the third as it does at best, so the coefficient there is of little use, and a few carriers of the other sign can set it.", "The remaining notes are on the crystal's structure and ground state.", "Learned potentials relaxed some other structures of this formula and put them higher, and DFT didn't calculate them, so one may still be lower.", "At its size, the gap in r²SCAN is typically 20 to 40% too narrow, by our tests, and can be under half the real one."]}, "run_times": {"this_property": ["r²SCAN+SOC single point with band energies, 8 runs (8 atoms, 48 k-points): from 10 s (bands at 10 k-points) to 37 s (bands at 131 k-points) on 16 vCPUs (AMD EPYC), summing to 3.4 min.", "Gaussian-process model of a hybrid's correction to the bands, 3 runs: 4 s each on 4 vCPUs (AMD EPYC), summing to 12 s.", "HSE06+SOC single point with band energies, 2 runs (8 atoms, 3×3×3 k-mesh, light settings): 90 s (bands at 13 k-points) and 2.2 min (bands at 18 k-points) on 16 vCPUs (AMD EPYC).", "BoltzTraP2, band interpolation and Boltzmann transport (8 atoms, 14 bands, 576 irreducible k-points): 6 s on 4 vCPUs (AMD EPYC).", "BoltzTraP2, band interpolation and search for valleys (8 atoms, 14 bands, 576 irreducible k-points): 7 s on 4 vCPUs (AMD EPYC).", "Together these used 1.9 vCPU-hours."]}}